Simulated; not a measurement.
{"material": "amorphous SiO₂/largely crystalline HfO₂ with an oxide layer of 50% Be and 50% P", "family": "dipole layers between amorphous silica and largely crystalline hafnia", "design": {"dopant": "Be", "codopant": "P", "share": 50}, "added_cations_1e14_per_cm2": {"Be": 3.63, "P": 3.63}, "method": "Learned potentials made this structure. NEP89 quenched the two films, and PET-MAD relaxed them, and then, with every mass set to 25 u, melted the middle of the stack at 5000 K, held it at 3200 K for 4.5 ps, cooled it to 1400 K in 9 ps and then to 100 K, and relaxed it. r²SCAN at 500 eV (PAW, Γ point, dipole correction) then relaxed it for up to 12 steps, towards 0.12 eV/Å. Atoms tagged 0 stayed where the potentials put them, and those tagged 2 moved as one body. The undoped stacks' and crystalline oxides' values were calculated beforehand in the DFT code, with the same PAW files. A threshold shift is the vacuum step of a blank, which is the same stack with a layer of HfO₂, less this stack's. In trials with P alone, no chain of bonds joined the silica to the hafnia in 3 of 16 cells. The shift of such a cell is that of two separate faces with the oxide between them, and not of a bonded gate stack.", "check_against_measurements": "This method missed its check: for six elements, differences between mean shifts were 0.32 V off, where 0.25 was allowed and predicting no change gives 0.44. That supports a large change's direction, and not its size. The other quantities are unchecked. No measured shift was compared for Be. No measured shift was compared for P.", "limits": "There is no silicon channel, gate metal or fixed charge, and the layer was put at the interface by hand. The potentials have no explicit long-range electrostatics. PET-MAD's energies favour large dipoles more than r²SCAN's do, so it probably exaggerates differences between layers. The slab's free faces can set its gap. The melt's height is fixed by an assumed volume for each oxide, which the added thickness mostly repeats.", "note": "This is one small glass. Its step scatters from glass to glass by 0.6 to 1.2 V, depending on the layer, so only the mean of many is a prediction. A state's shares are as the DFT code divides it among the atoms, and another division would give other shares.", "zero_of_the_shifts": "The blank only adds HfO₂ to HfO₂, which should shift nothing, yet its vacuum step lies 0.26 ± 0.05 V from that of the stack with no layer, for an unknown cause. So the zero of these shifts is unsure by about that much, and those from the blank were mostly more negative than the measured ones. This layer's mean shift is negative from the blank and positive from the stack with no layer, so the calculation doesn't show which way it moves a threshold.", "threshold_shift_of_all_cells_V": {"mean": -0.254, "standard_error": 0.106, "cells": 126, "mean_from_the_stack_with_no_layer": 0.026}, "r2SCAN": {"vacuum_step_hafnia_less_silica_eV": 0.266, "slab_gap_eV": 3.388, "highest_filled_state_shares": {"O": 0.96, "Si": 0.0, "Hf": 0.04, "Be": 0.0, "P": 0.0}, "lowest_empty_state_shares": {"O": 0.39, "Si": 0.0, "Hf": 0.59, "Be": 0.01, "P": 0.01}, "threshold_shift_V": -1.91, "largest_force_left_eV_per_angstrom": 0.07, "dopants": {"Be": {"effective_coordination_number": 3.15, "oxygen_bond_angstrom": 1.562, "share_of_its_oxygens_on_Si": 0.3, "share_of_its_oxygens_on_Hf": 0.5}, "P": {"effective_coordination_number": 3.96, "oxygen_bond_angstrom": 1.535, "share_of_its_oxygens_on_Si": 0.25, "share_of_its_oxygens_on_Hf": 0.62}}, "Si_O_Si_bridges": 43, "oxygens_on_one_Si": 10, "O_O_bonds": 0}, "structure_from_the_learned_potentials": {"cell_angstrom": [10.5, 10.5, 29.0], "elements": "O O O O O O Si Si Si O O O Si O Si Si Si Si O O O O O Si O O O Si O O Si O O O Si O O O Si O O Si O O O O O Si Si O Si O O O O O Si O O Si O Si O Si Si Si O O Si O O O O Hf Hf O Hf Hf O O Hf O O O Hf O O O O O O O Hf O Hf O O O O O Hf Hf O O O Hf Hf Hf O Hf O Hf O O O Hf O Hf O O O O O Hf O O O O O Hf O O Hf O Hf O O O Hf O O Hf Hf O O O Be O Be O O P O O O Be O O O O P P P Be O O", "tags": "1100110000001101000110000111010110110110110000010000101110000101010101111222211212222121212221212122212221121111211212122121111222121111111122121111111111111111111111", "positions_angstrom": [[0.629, 3.728, 14.905], [2.986, 5.268, 10.746], [2.245, 6.961, 5.97], [9.739, 0.756, 5.183], [0.265, 1.214, 10.685], [6.554, 9.952, 10.395], [4.377, 3.445, 6.751], [8.325, 4.834, 6.532], [2.793, 5.748, 6.898], [3.972, 4.904, 6.119], [1.731, 2.239, 8.821], [9.006, 8.667, 5.511], [4.845, 1.801, 11.596], [4.358, 9.234, 12.801], [6.05, 4.673, 8.759], [7.894, 0.087, 10.95], [5.438, 9.182, 6.587], [8.047, 7.608, 6.308], [8.058, 1.578, 6.954], [2.08, 2.794, 11.364], [3.83, 7.638, 10.71], [2.16, 9.079, 7.72], [0.265, 2.458, 6.76], [9.608, 6.411, 8.542], [4.755, 3.789, 8.311], [6.959, 3.751, 9.701], [2.651, 7.244, 13.126], [0.042, 10.161, 10.848], [3.973, 8.956, 5.912], [8.438, 3.886, 11.716], [6.451, 1.424, 6.832], [8.292, 1.54, 10.334], [5.146, 6.71, 12.831], [10.213, 9.863, 7.39], [9.63, 4.854, 11.144], [0.063, 3.858, 10.249], [1.187, 9.284, 5.313], [5.446, 5.922, 9.579], [3.087, 3.976, 11.754], [9.506, 5.06, 7.644], [9.277, 6.042, 10.082], [2.058, 3.031, 14.497], [5.422, 9.258, 8.23], [1.712, 4.614, 7.37], [3.032, 2.526, 6.637], [6.487, 8.022, 6.181], [5.645, 2.652, 6.12], [3.86, 6.3, 9.768], [9.346, 2.083, 6.094], [3.34, 6.514, 8.211], [2.411, 8.58, 6.184], [6.914, 4.845, 7.378], [8.09, 10.44, 12.628], [8.411, 7.38, 7.917], [0.996, 9.337, 9.889], [9.083, 9.638, 10.405], [1.005, 2.544, 10.23], [0.404, 7.352, 8.314], [8.251, 6.157, 5.594], [1.647, 2.975, 7.392], [6.047, 0.08, 6.028], [3.995, 7.796, 12.317], [5.942, 1.275, 8.364], [7.51, 2.85, 10.89], [10.173, 9.781, 5.769], [5.492, 0.027, 9.3], [8.738, 3.546, 5.61], [4.458, 0.798, 10.331], [0.667, 8.96, 8.334], [6.464, 1.992, 11.791], [4.227, 1.347, 12.976], [4.528, 3.383, 11.372], [1.706, 9.233, 14.286], [2.099, 4.387, 22.284], [9.096, 4.381, 22.291], [0.347, 0.246, 21.993], [0.352, 6.97, 23.386], [7.325, 3.405, 19.655], [5.504, 10.209, 20.146], [7.35, 5.496, 22.006], [10.201, 4.299, 16.481], [7.35, 0.247, 22.0], [5.601, 5.827, 23.817], [0.331, 2.967, 21.802], [3.848, 1.718, 23.386], [3.715, 10.168, 17.69], [2.097, 0.578, 23.803], [5.968, 2.501, 15.818], [5.596, 3.015, 23.77], [5.397, 7.552, 17.792], [2.107, 8.27, 23.749], [3.866, 8.22, 21.797], [0.343, 1.719, 23.385], [1.57, 1.469, 14.253], [3.857, 6.972, 23.385], [2.983, 2.946, 15.869], [9.103, 8.268, 23.763], [8.811, 5.517, 15.586], [2.103, 5.831, 23.809], [2.091, 3.017, 23.752], [5.602, 9.632, 22.281], [1.724, 9.88, 18.135], [9.099, 0.572, 23.81], [3.852, 0.247, 21.991], [5.607, 8.269, 23.76], [4.025, 0.778, 19.926], [7.425, 1.292, 16.843], [5.602, 4.382, 22.293], [5.982, 10.473, 16.453], [0.176, 2.753, 19.749], [1.926, 3.749, 19.918], [6.681, 4.335, 16.333], [5.594, 0.572, 23.808], [1.194, 5.409, 17.286], [3.147, 5.872, 18.74], [7.346, 1.718, 23.393], [3.762, 0.048, 15.13], [9.098, 9.632, 22.284], [9.02, 9.596, 20.097], [9.105, 5.825, 23.814], [3.856, 2.968, 21.804], [1.466, 8.032, 18.051], [3.854, 5.494, 22.001], [4.326, 1.484, 16.521], [10.173, 5.595, 12.471], [2.402, 10.179, 20.044], [8.456, 3.068, 16.57], [9.09, 3.016, 23.768], [7.344, 2.965, 21.808], [2.1, 9.636, 22.277], [7.143, 4.96, 18.184], [0.348, 5.493, 22.0], [5.165, 5.82, 18.725], [3.633, 2.152, 18.334], [2.608, 3.983, 18.021], [9.212, 4.113, 20.006], [6.534, 2.058, 18.386], [8.68, 0.036, 17.786], [4.811, 8.779, 16.421], [5.648, 4.407, 20.17], [0.346, 8.218, 21.8], [7.354, 6.972, 23.392], [9.479, 6.574, 14.026], [7.356, 8.217, 21.802], [5.989, 5.457, 14.825], [5.967, 7.958, 14.892], [2.195, 0.027, 15.013], [8.751, 1.641, 19.757], [1.89, 6.599, 18.046], [3.192, 7.703, 15.586], [9.518, 0.533, 14.587], [9.335, 9.995, 13.466], [9.186, 8.62, 14.059], [1.22, 0.239, 16.326], [7.549, 6.699, 13.348], [0.407, 0.926, 15.2], [0.241, 0.642, 19.032], [4.773, 4.533, 17.284], [2.778, 4.001, 13.378], [0.051, 9.949, 12.482], [9.224, 0.255, 19.21], [6.177, 6.736, 13.996], [2.099, 7.788, 14.497], [4.158, 10.496, 13.571], [0.87, 6.932, 14.797], [0.639, 3.015, 17.788]]}, "structure_after_r2SCAN": {"cell_angstrom": [10.5, 10.5, 29.0], "elements": "O O O O O O Si Si Si O O O Si O Si Si Si Si O O O O O Si O O O Si O O Si O O O Si O O O Si O O Si O O O O O Si Si O Si O O O O O Si O O Si O Si O Si Si Si O O Si O O O O Hf Hf O Hf Hf O O Hf O O O Hf O O O O O O O Hf O Hf O O O O O Hf Hf O O O Hf Hf Hf O Hf O Hf O O O Hf O Hf O O O O O Hf O O O O O Hf O O Hf O Hf O O O Hf O O Hf Hf O O O Be O Be O O P O O O Be O O O O P P P Be O O", "tags": "1100110000001101000110000111010110110110110000010000101110000101010101111222211212222121212221212122212221121111211212122121111222121111111122121111111111111111111111", "positions_angstrom": [[1.067, 4.029, 14.769], [3.128, 5.482, 10.743], [2.245, 6.961, 5.97], [9.739, 0.756, 5.183], [0.428, 1.225, 10.811], [6.627, 10.012, 10.362], [4.377, 3.445, 6.751], [8.325, 4.834, 6.532], [2.793, 5.748, 6.898], [3.972, 4.904, 6.119], [1.731, 2.239, 8.821], [9.006, 8.667, 5.511], [4.778, 1.824, 11.405], [4.841, 9.362, 12.646], [6.05, 4.673, 8.759], [7.95, 0.137, 10.963], [5.438, 9.182, 6.587], [8.047, 7.608, 6.308], [8.058, 1.578, 6.954], [1.935, 3.162, 11.341], [4.074, 7.843, 10.533], [2.16, 9.079, 7.72], [0.265, 2.458, 6.76], [9.608, 6.411, 8.542], [4.755, 3.789, 8.311], [6.987, 3.768, 9.688], [3.098, 7.364, 12.942], [0.118, 10.181, 10.864], [3.973, 8.956, 5.912], [8.394, 3.969, 11.769], [6.451, 1.424, 6.832], [8.364, 1.617, 10.44], [5.565, 6.813, 12.465], [10.213, 9.863, 7.39], [9.625, 4.848, 11.116], [-0.139, 3.769, 10.117], [1.187, 9.284, 5.313], [5.524, 5.984, 9.502], [3.178, 4.119, 11.632], [9.506, 5.06, 7.644], [9.271, 6.061, 10.078], [2.388, 3.154, 14.372], [5.422, 9.258, 8.23], [1.712, 4.614, 7.37], [3.032, 2.526, 6.637], [6.487, 8.022, 6.181], [5.645, 2.652, 6.12], [3.973, 6.44, 9.714], [9.346, 2.083, 6.094], [3.34, 6.514, 8.211], [2.411, 8.58, 6.184], [6.914, 4.845, 7.378], [8.15, 10.449, 12.642], [8.411, 7.38, 7.917], [1.029, 9.336, 9.881], [9.147, 9.727, 10.383], [0.975, 2.602, 10.218], [0.404, 7.352, 8.314], [8.251, 6.157, 5.594], [1.647, 2.975, 7.392], [6.047, 0.08, 6.028], [4.412, 7.952, 12.12], [5.942, 1.275, 8.364], [7.501, 2.909, 10.926], [10.173, 9.781, 5.769], [5.521, 0.008, 9.279], [8.738, 3.546, 5.61], [4.416, 0.726, 10.228], [0.667, 8.96, 8.334], [6.382, 2.036, 11.722], [4.043, 1.398, 12.722], [4.446, 3.358, 11.01], [2.244, 9.499, 13.817], [2.519, 4.226, 21.863], [9.516, 4.219, 21.87], [0.767, 0.084, 21.572], [0.772, 6.809, 22.965], [7.739, 3.256, 19.183], [5.94, 10.364, 19.745], [7.77, 5.335, 21.585], [10.555, 4.402, 16.349], [7.77, 0.086, 21.579], [6.022, 5.665, 23.396], [0.752, 2.806, 21.381], [4.268, 1.556, 22.964], [4.175, 10.245, 17.388], [2.517, 0.416, 23.382], [6.469, 2.479, 15.251], [6.016, 2.854, 23.349], [5.815, 7.547, 17.474], [2.527, 8.109, 23.328], [4.286, 8.058, 21.376], [0.763, 1.557, 22.964], [1.742, 1.647, 14.163], [4.277, 6.811, 22.964], [3.388, 2.976, 15.67], [9.523, 8.106, 23.342], [9.173, 5.609, 15.347], [2.523, 5.669, 23.388], [2.511, 2.856, 23.331], [6.022, 9.471, 21.86], [2.203, 9.856, 17.829], [9.519, 0.411, 23.389], [4.272, 0.086, 21.57], [6.027, 8.107, 23.339], [4.444, 0.929, 19.658], [7.958, 1.236, 16.204], [6.022, 4.22, 21.872], [6.436, 10.465, 15.997], [0.577, 2.576, 19.364], [2.321, 3.615, 19.58], [7.143, 4.288, 15.89], [6.014, 0.411, 23.387], [1.534, 5.469, 17.181], [3.67, 5.765, 18.406], [7.766, 1.557, 22.972], [4.098, 0.253, 14.925], [9.518, 9.47, 21.862], [9.396, 9.461, 19.641], [9.525, 5.664, 23.393], [4.276, 2.807, 21.383], [2.052, 8.007, 17.928], [4.274, 5.333, 21.58], [4.901, 1.575, 16.275], [10.381, 5.544, 12.354], [2.773, 10.355, 19.685], [8.939, 3.054, 16.147], [9.51, 2.854, 23.347], [7.764, 2.804, 21.386], [2.52, 9.475, 21.856], [7.636, 4.882, 17.779], [0.769, 5.332, 21.579], [5.696, 5.742, 18.309], [4.154, 2.259, 18.052], [2.996, 3.945, 17.72], [9.632, 3.952, 19.559], [6.959, 2.06, 17.74], [9.028, -0.034, 17.339], [5.226, 8.835, 16.168], [6.074, 4.248, 19.726], [0.766, 8.056, 21.379], [7.775, 6.811, 22.971], [9.814, 6.69, 13.869], [7.776, 8.055, 21.381], [6.469, 5.397, 14.33], [6.29, 7.882, 14.631], [2.522, 0.23, 14.786], [9.094, 1.509, 19.33], [2.378, 6.559, 17.9], [3.474, 7.959, 15.376], [9.651, 0.666, 14.509], [9.4, 10.018, 13.483], [9.264, 8.727, 14.22], [1.5, 0.135, 16.034], [7.965, 6.86, 13.009], [0.655, 0.98, 15.08], [0.584, 0.53, 18.607], [5.308, 4.538, 16.799], [3.157, 4.094, 13.257], [0.083, 9.856, 12.483], [9.567, 0.134, 18.766], [6.583, 6.761, 13.649], [2.483, 8.051, 14.206], [4.335, 10.581, 13.375], [1.181, 7.298, 14.478], [1.063, 2.966, 17.418]]}, "run_times": ["melt and quench of 2 cells with the learned potential PET-MAD, 64 runs (166 atoms): 2,256 to 5,092 s each on 4 vCPUs (AMD EPYC, Intel Xeon).", "r²SCAN relaxation, 126 runs (166 atoms): 120 to 810 s each on 16 vCPUs (AMD EPYC, Intel Xeon).", "HSE06 single point, 4 runs (166 atoms): 592 to 668 s each on 16 vCPUs (AMD EPYC, Intel Xeon)."]}